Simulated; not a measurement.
{"property": "core-level binding energies and their shifts (XPS)", "surface": "amorphous Al₂O₃ with 7.2 OH per nm²", "species": "Hf(MeCp)2Me(OMe) (methoxo(methyl)bis(methylcyclopentadienyl)hafnium), adsorbed whole. Its Hf is bonded to 1 O of the surface; its O is bonded to 1 Al of the surface. Within the slab 1 Al–O bond opened.", "structure_from": "r²SCAN+rVV10 in our DFT code relaxed it, after a search with a learned potential. It's the lowest structure found in which the adsorbate stays whole, and its reactions, which may lead lower, weren't searched for. In that functional it lies at -1.52 eV from the clean slab and the free adsorbate.", "series": ["Core levels after adsorption of compounds of Hf on amorphous Al₂O₃ with 7.2 OH per nm², changing the ligands", "Core levels after adsorption of Hf(MeCp)2Me(OMe) on hydroxylated amorphous oxides, changing the oxide"], "slab": "The slab was cut from a glass that the learned potential PET-MAD-S 1.6 quenched from the melt, and that r²SCAN+rVV10 relaxed to zero stress. Its lower part is held, and carries three split water molecules. That potential placed the water, and annealed the slab, and r²SCAN+rVV10 then chose among several forms. The cell holds 2 copies of that patch, and the counts and areas in its description are for one. Here its cell has 72 Al, 123 O, 48 H, Hf and 14 C in all, on 2.22 nm², which makes 0.45 of the added species per nm². This is one patch of 1.1 nm² of one glass, whose sites differ from each other and from other patches'. The clean face is metastable, as a rearranged form of a slab of 111 atoms lies about 1.0 eV lower in r²SCAN+rVV10.", "definition": "A binding energy is the energy that takes one electron out of that atom's core shell, with the other electrons relaxed and the nuclei held, as in the main line of an X-ray photoelectron spectrum (XPS). It counts from the clean face's vacuum level, with the substrate's own lines held where they are on the clean face, as spectra are aligned in practice. A measured spectrum counts from the sample's Fermi level, and so lies several eV lower, so it's the distances between the lines here, the substrate's included, that compare with one. A shift is this line less the other, so that a positive one is a higher binding energy. Its initial-state part is the change in the depth of the shell's Kohn–Sham level without a hole, and its final-state part is the rest, which is negative where the hole is better screened. Satellites, multiplets and vibrations are left out.", "method": "Plane-wave PAW DFT in VASP 6.6.1, in r²SCAN, HSE06 and PBEsol, all on that one structure, with a cutoff of 450 eV, real-space projectors, Gaussian smearing of 0.05 eV, the Γ point, and the Coulomb kernel cut off across the vacuum. The PAW files are Al_GW, O, H, Hf_sv_GW and C. Each energy is the difference of two self-consistent total energies, with and without the hole (ΔSCF). The hole is spherical and has no spin, and the rest of the core is frozen. The runs have no spin. The electron leaves the slab. Our own classical correction turns the thin slab, with a hole in every cell, into a thick solid with one hole. It treats the hole as a charge in a layered dielectric (after Komsa and Pasquarello, Phys. Rev. Lett. 110, 095505, 2013), whose permittivity is the slab's own answer to a field in r²SCAN. With a hole the bands' fillings are held, with few or no empty bands, so VASP's warnings of too few bands and of their order are expected. The energy is minimised until a step gains under 3 meV, or for at most 16 steps (twice, if those still gain over 30), in PBEsol from the ground state's orbitals, and then in each other functional from the last one's. That aims at the state which grows out of the ground state, though where the hole pulls an empty level down, electrons can drift into it. Charges are Bader's, from critic2, and count the hole's own. They're only a rough guide to a shift, since a hole makes its atom's basin swell, and the border between two atoms of one element moves easily. So a species' gain of Bader electrons overstates what the hole draws from the slab, most of all where its atom is bonded to the surface. A bond here is a distance within about 0.4 Å of the sum of two covalent radii.", "scale": "The calculation gives only differences, so each functional is made to match one measured line of each element, which no shift depends on: Hf 4f7/2 at 14.2 eV from the Fermi level in hafnium (as given by the X-Ray Data Booklet), with HSE06 made to match r²SCAN on HfCl4 gas instead; O 1s at 539.9 eV in H2O gas (as given by Ozaki et al., 2016); C 1s at 290.84 eV in CH4 gas (as given by Wang and Chong, 2025); Al 2p3/2 at 72.7 eV from the Fermi level in aluminium (as given by Preobrajenski et al., 2021), with HSE06 made to match r²SCAN on AlCl3 gas instead. ", "known_errors": "Our lab check was on OH, water and small molecules on oxides, half of them on TiO₂. r²SCAN missed 14 measured shifts between two lines of one element in one sample by 0.30 eV on average, or 11% of their mean size (HSE06 by 0.31 eV and PBEsol by 0.29 eV), and by 1.1 at most, and had the right sign in 14 of the 14 of 0.2 eV or more. It missed 4 distances between lines of unlike elements by 0.34 eV on average, or 0.16% (HSE06 by 0.26 eV and PBEsol by 0.53 eV), and by 0.5 at most. That met our own marks. It had no case like this one, with such a species on this sort of substrate, so these values' errors may be larger. A transition metal's own line in a compound is less sure: r²SCAN missed 6 measured shifts of Ti, Cr, Fe and Co between gases by 0.45 eV on average, or 18% (HSE06 by 0.30 eV). The scale of Hf and Al is set in a metallic crystal, and carries over to other materials less well. On such scales r²SCAN's binding energies of gases were off from measurements by -0.1 to +0.1 eV for Sn, -1.2 to -0.3 eV for Ti, -1.1 to -0.3 eV for Cr, +0.3 to +0.4 eV for Fe and +0.2 to +0.9 eV for Co (at most 0.3%), and no other element was tested. A distance between such a line and another element's has that error too, and shifts between like compounds should be surer. On the molecules by which we chose the PAW files, r²SCAN's shifts differed on average from those of all-electron PySCF, whose whole core relaxes, by 0.04 eV for Hf (2%; 3 molecules; 0.25 eV in the final-state part alone), 0.03 eV for O (2%; 8 molecules; 0.05 eV in the final-state part alone), 0.05 eV for C (1%; 10 molecules; 0.03 eV in the final-state part alone) and 0.15 eV for Al (6%; 6 molecules; 0.09 eV in the final-state part alone). In tests on a few insulators and semiconductors, a line moved by 0.03 eV on average and 0.16 at most with the holes twice as far apart, at the same coverage (21 holes, in PBEsol); by 0.03 eV on average and 0.10 at most with a thicker slab (9 holes, in PBEsol); by 0.01 eV on average and 0.08 at most with a finer k-mesh (15 holes, in PBEsol); by 0.03 eV on average and 0.13 at most with a cutoff of 600 eV and exact projectors (9 holes, in r²SCAN). Between our thin slabs of one compound, the distance of the substrate's own lines from each other varies by up to about 0.4 eV (0.7 in SrTiO₃). No shift of a surface species from a free molecule was checked against measurements, and such a one also has the error of the face's vacuum level. The lines are for this coverage, and include the field of the species in the other cells. In three PBEsol tests outside metals, a quarter of the coverage moved a line by 0.14 to 0.37 eV, or 14 to 27% of the species' change to the vacuum level. A line also depends on its structure: bonds 0.02 Å shorter moved one molecule's Hf 4f by 0.22 eV.", "substrate": {"about": "Its own lines are of a hole on one atom near the clean slab's middle, which is only 5 Å under its outermost atoms, moved by their initial-state shifts to the mean of that element's atoms there.", "binding_energy_eV": {"Al 2p3/2": {"r²SCAN": 79.2, "HSE06": 79.16, "PBEsol": 78.93}, "O 1s": {"r²SCAN": 536.03, "HSE06": 535.99, "PBEsol": 536.04}}, "standard_deviation_of_those_atoms'_levels_in_r²SCAN_eV": {"Al": 0.38, "O": 0.44}, "electronic_permittivity_in_the_slab's_middle_in_r²SCAN": 2.8, "change_of_the_vacuum_level_from_the_clean_face's_in_r²SCAN_eV": -0.14}, "lines": [{"line": "Hf 4f7/2", "atom": "Hf1", "which_is": "Hf in Hf(MeCp)2Me(OMe), bonded to O and 11 C, and to O of the surface", "atoms_like_it_with_itself": 1, "bond_lengths_ang": {"O": [2.22], "C": "2.30 to 2.60", "surface O": [2.22]}, "height_over_the_clean_face's_outermost_heavy_atom_ang": 1.6, "binding_energy_eV": {"r²SCAN": 20.77, "HSE06": 20.64, "PBEsol": 20.48}, "shifts": [{"from": "free Hf(MeCp)2Me(OMe)'s Hf bonded to O and 11 C", "eV": {"r²SCAN": -0.06, "HSE06": -0.05, "PBEsol": -0.13}, "initial-state_part_in_r²SCAN_eV": 0.65, "final-state_part_in_r²SCAN_eV": -0.71}], "in_r²SCAN": {"bader_charge_without_and_with_the_hole_e": [2.25, 2.15], "species'_gain_of_bader_electrons_with_the_hole": 0.13, "correction_for_the_hole's_images_already_included_eV": 1.95}}, {"line": "O 1s", "atom": "O2", "which_is": "O in Hf(MeCp)2Me(OMe), bonded to C and Hf, and to Al of the surface", "atoms_like_it_with_itself": 1, "bond_lengths_ang": {"C": [1.41], "Hf": [2.22], "surface Al": [1.87]}, "height_over_the_clean_face's_outermost_heavy_atom_ang": 0.7, "binding_energy_eV": {"r²SCAN": 536.74, "HSE06": 536.7, "PBEsol": 536.82}, "shifts": [{"from": "the substrate's own line", "eV": {"r²SCAN": 0.71, "HSE06": 0.71, "PBEsol": 0.78}, "initial-state_part_in_r²SCAN_eV": 0.52, "final-state_part_in_r²SCAN_eV": 0.19}, {"from": "free Hf(MeCp)2Me(OMe)'s O bonded to C and Hf", "eV": {"r²SCAN": 0.3, "HSE06": 0.35, "PBEsol": 0.2}, "initial-state_part_in_r²SCAN_eV": 0.66, "final-state_part_in_r²SCAN_eV": -0.36}], "in_r²SCAN": {"bader_charge_without_and_with_the_hole_e": [-1.33, -0.77], "species'_gain_of_bader_electrons_with_the_hole": 0.1, "correction_for_the_hole's_images_already_included_eV": 1.89}}, {"line": "C 1s", "atom": "C3", "which_is": "C in Hf(MeCp)2Me(OMe), bonded to H, 2 C and Hf", "atoms_like_it_with_itself": 8, "bond_lengths_ang": {"H": [1.08], "C": [1.41, 1.42], "Hf": [2.53]}, "height_over_the_clean_face's_outermost_heavy_atom_ang": 2.8, "binding_energy_eV": {"r²SCAN": 289.42, "HSE06": 289.5, "PBEsol": 289.45}, "shifts": [{"from": "free Hf(MeCp)2Me(OMe)'s C bonded to H, 2 C and Hf (the mean of 8 such atoms, at 289.80 eV in r²SCAN, which lie from 289.61 to 289.94)", "eV": {"r²SCAN": -0.38, "HSE06": -0.38, "PBEsol": -0.44}, "initial-state_part_in_r²SCAN_eV": 0.23, "final-state_part_in_r²SCAN_eV": -0.61}], "in_r²SCAN": {"bader_charge_without_and_with_the_hole_e": [-0.22, -1.29], "species'_gain_of_bader_electrons_with_the_hole": 0.07, "range_of_the_like_atoms'_initial-state_shifts_from_this_one_eV": [-0.19, 0.07], "correction_for_the_hole's_images_already_included_eV": 1.98}}, {"line": "C 1s", "atom": "C4", "which_is": "C in Hf(MeCp)2Me(OMe), bonded to 3 H and O", "atoms_like_it_with_itself": 1, "bond_lengths_ang": {"H": [1.09, 1.1, 1.1], "O": [1.41]}, "height_over_the_clean_face's_outermost_heavy_atom_ang": 1.2, "binding_energy_eV": {"r²SCAN": 291.43, "HSE06": 291.45, "PBEsol": 291.33}, "shifts": [{"from": "free Hf(MeCp)2Me(OMe)'s C bonded to 3 H and O", "eV": {"r²SCAN": -0.3, "HSE06": -0.27, "PBEsol": -0.38}, "initial-state_part_in_r²SCAN_eV": 0.4, "final-state_part_in_r²SCAN_eV": -0.7}], "in_r²SCAN": {"bader_charge_without_and_with_the_hole_e": [0.51, -0.57], "species'_gain_of_bader_electrons_with_the_hole": 0.08, "correction_for_the_hole's_images_already_included_eV": 1.91}}, {"line": "C 1s", "atom": "C5", "which_is": "C in Hf(MeCp)2Me(OMe), bonded to 3 C and Hf", "atoms_like_it_with_itself": 2, "bond_lengths_ang": {"C": [1.41, 1.42, 1.49], "Hf": [2.6]}, "height_over_the_clean_face's_outermost_heavy_atom_ang": 1.8, "binding_energy_eV": {"r²SCAN": 289.58, "HSE06": 289.67, "PBEsol": 289.66}, "shifts": [{"from": "free Hf(MeCp)2Me(OMe)'s C bonded to 3 C and Hf", "eV": {"r²SCAN": -0.42, "HSE06": -0.42, "PBEsol": -0.46}, "initial-state_part_in_r²SCAN_eV": 0.24, "final-state_part_in_r²SCAN_eV": -0.66}], "in_r²SCAN": {"bader_charge_without_and_with_the_hole_e": [-0.04, -1.24], "species'_gain_of_bader_electrons_with_the_hole": 0.07, "correction_for_the_hole's_images_already_included_eV": 1.95}}, {"line": "C 1s", "atom": "C6", "which_is": "C in Hf(MeCp)2Me(OMe), bonded to 3 H and Hf", "atoms_like_it_with_itself": 1, "bond_lengths_ang": {"H": [1.09, 1.1, 1.1], "Hf": [2.3]}, "height_over_the_clean_face's_outermost_heavy_atom_ang": 3.4, "binding_energy_eV": {"r²SCAN": 287.71, "HSE06": 287.75, "PBEsol": 287.81}, "shifts": [{"from": "free Hf(MeCp)2Me(OMe)'s C bonded to 3 H and Hf", "eV": {"r²SCAN": -0.47, "HSE06": -0.46, "PBEsol": -0.5}, "initial-state_part_in_r²SCAN_eV": 0.16, "final-state_part_in_r²SCAN_eV": -0.63}], "in_r²SCAN": {"bader_charge_without_and_with_the_hole_e": [-0.46, -1.2], "species'_gain_of_bader_electrons_with_the_hole": 0.08, "correction_for_the_hole's_images_already_included_eV": 2.04}}, {"line": "C 1s", "atom": "C7", "which_is": "C in Hf(MeCp)2Me(OMe), bonded to 3 H and C", "atoms_like_it_with_itself": 2, "bond_lengths_ang": {"H": [1.09, 1.09, 1.1], "C": [1.49]}, "height_over_the_clean_face's_outermost_heavy_atom_ang": 2.0, "binding_energy_eV": {"r²SCAN": 290.02, "HSE06": 290.04, "PBEsol": 289.97}, "shifts": [{"from": "free Hf(MeCp)2Me(OMe)'s C bonded to 3 H and C", "eV": {"r²SCAN": -0.48, "HSE06": -0.46, "PBEsol": -0.52}, "initial-state_part_in_r²SCAN_eV": 0.19, "final-state_part_in_r²SCAN_eV": -0.67}], "in_r²SCAN": {"bader_charge_without_and_with_the_hole_e": [0.04, -1.12], "species'_gain_of_bader_electrons_with_the_hole": 0.07, "range_of_the_like_atoms'_initial-state_shifts_from_this_one_eV": [0.0, 0.21], "correction_for_the_hole's_images_already_included_eV": 1.96}}, {"line": "Al 2p3/2", "atom": "Al8", "which_is": "surface Al bonded to 4 O, and to O of the species", "atoms_like_it_with_itself": 1, "bond_lengths_ang": {"O": [1.78, 1.81, 1.92, 1.96], "species O": [1.87]}, "height_over_the_clean_face's_outermost_heavy_atom_ang": -1.1, "binding_energy_eV": {"r²SCAN": 79.48, "HSE06": 79.45, "PBEsol": 79.22}, "shifts": [{"from": "the substrate's own line", "eV": {"r²SCAN": 0.28, "HSE06": 0.29, "PBEsol": 0.28}, "initial-state_part_in_r²SCAN_eV": 0.13, "final-state_part_in_r²SCAN_eV": 0.15}], "in_r²SCAN": {"bader_charge_without_and_with_the_hole_e": [2.51, 2.96], "correction_for_the_hole's_images_already_included_eV": 1.79}}, {"line": "O 1s", "atom": "O9", "which_is": "surface O bonded to H and Al, and to Hf of the species", "atoms_like_it_with_itself": 1, "bond_lengths_ang": {"H": [0.96], "Al": [1.81], "species Hf": [2.22]}, "hydrogen_bonds": ["donated to O, 2.08 Å from the H"], "height_over_the_clean_face's_outermost_heavy_atom_ang": -0.6, "binding_energy_eV": {"r²SCAN": 536.41, "HSE06": 536.37, "PBEsol": 536.4}, "shifts": [{"from": "the substrate's own line", "eV": {"r²SCAN": 0.38, "HSE06": 0.37, "PBEsol": 0.36}, "initial-state_part_in_r²SCAN_eV": 0.12, "final-state_part_in_r²SCAN_eV": 0.26}], "in_r²SCAN": {"bader_charge_without_and_with_the_hole_e": [-1.43, -0.86], "correction_for_the_hole's_images_already_included_eV": 1.83}}, {"line": "O 1s", "atom": "O10", "which_is": "surface O bonded to H and 2 Al", "atoms_like_it_with_itself": 1, "bond_lengths_ang": {"H": [1.0], "Al": [1.77, 1.77]}, "hydrogen_bonds": ["donated to O, 1.55 Å from the H"], "height_over_the_clean_face's_outermost_heavy_atom_ang": -3.4, "binding_energy_eV": {"r²SCAN": 536.81, "HSE06": 536.77, "PBEsol": 536.79}, "shifts": [{"from": "the substrate's own line", "eV": {"r²SCAN": 0.78, "HSE06": 0.78, "PBEsol": 0.75}, "initial-state_part_in_r²SCAN_eV": 0.38, "final-state_part_in_r²SCAN_eV": 0.4}], "in_r²SCAN": {"bader_charge_without_and_with_the_hole_e": [-1.55, -0.91], "correction_for_the_hole's_images_already_included_eV": 1.66}}], "agreement_of_the_functionals": {"shifts_whose_sign_they_agree_on": 10, "shifts_whose_sign_they_disagree_on": 0, "other_shifts_within_0.1_eV_of_zero_in_one_or_more": 1, "their_mean_span": "0.06 eV, or 15% of the shifts' mean size"}, "clean_face's_top_atoms'_binding_energies_in_r²SCAN_eV": ["O bonded to H and 2 Al, 1.3 Å deep: 537.32", "O bonded to H and 2 Al, 2.4 Å deep: 537.54", "Al bonded to 5 O, 1.4 Å deep: 79.40", "Al bonded to 5 O, 3.2 Å deep: 79.84", "O bonded to H and Al, 0.0 Å deep: 536.31", "O bonded to H and Al, 0.5 Å deep: 537.19", "O bonded to H and 3 Al, 2.9 Å deep: 537.35", "Al bonded to 6 O, 2.8 Å deep: 79.67", "O bonded to 3 Al, 2.8 Å deep: 535.97", "O bonded to 3 Al, 2.8 Å deep: 536.76", "Al bonded to 4 O, 3.0 Å deep: 79.31", "O bonded to 2 Al, 2.5 Å deep: 535.84"], "structure": {"about": "In Å, with z along the outward normal. The atoms with lines are numbered, and the rest of the species and the slab's nearest atoms follow.", "cell_ang": [[14.947, 0.0, 0.0], [-0.473, 14.837, 0.0], [0.0, 0.0, 26.0]], "atoms": ["Hf1 0.00 0.00 0.00", "O2 1.47 1.38 -0.93", "C3 -2.21 0.07 1.22", "C4 2.61 2.04 -0.43", "C5 1.71 -1.95 0.16", "C6 1.26 0.65 1.81", "C7 3.17 -1.78 0.38", "Al8 0.96 1.63 -2.71", "O9 -0.16 0.31 -2.19", "O10 0.08 0.23 -5.00", "C -2.53 0.22 -0.16", "C -3.35 -0.70 -1.00", "C -2.03 1.48 -0.55", "C -1.37 2.08 0.54", "C -1.50 1.21 1.65", "H -2.49 -0.77 1.85", "H -3.03 -0.68 -2.04", "H -4.40 -0.40 -0.96", "H -3.28 -1.74 -0.65", "H -2.08 1.87 -1.56", "H -0.84 3.02 0.54", "H -1.12 1.38 2.64", "C 1.07 -2.02 -1.09", "C 0.71 -2.18 1.16", "C -0.52 -2.42 0.51", "C -0.31 -2.30 -0.88", "H 1.55 -1.82 -2.04", "H 3.68 -2.74 0.24", "H 3.39 -1.44 1.40", "H 3.60 -1.08 -0.33", "H 0.88 -2.17 2.22", "H -1.45 -2.65 0.99", "H -1.05 -2.42 -1.66", "H 2.30 0.33 1.76", "H 1.25 1.73 1.95", "H 0.86 0.21 2.73", "H 3.26 2.35 -1.26", "H 3.19 1.37 0.21", "H 2.35 2.92 0.16", "H -0.48 -0.43 -2.73", "H -0.31 -0.60 -4.60", "Al 1.84 0.10 -5.16", "Al -1.16 1.49 -5.19", "O 2.35 0.93 -3.59", "O 1.24 3.52 -2.49", "O -0.39 2.48 -3.85", "H 1.82 3.93 -1.84", "H -5.07 0.20 -3.02", "O 1.78 -1.62 -4.40", "H -1.65 4.25 -1.35", "O -0.96 -1.92 -4.09", "O -2.43 -0.06 -5.53", "H 4.90 -1.41 -2.57", "O -0.40 2.20 -6.70", "O 4.09 -1.02 -2.97", "O 1.75 -0.35 -7.02", "O -5.40 1.85 -2.21", "Al -0.26 4.16 -3.28", "H 6.09 -3.16 -1.34", "H -4.04 3.59 -2.85", "Al 0.48 -2.76 -4.60", "O -1.50 4.70 -2.18", "H 3.60 -3.82 -2.83"]}, "run_times": ["the ground state of a slab in VASP, in PBEsol and then r²SCAN and then HSE06, with its answer to a field (258 atoms): 6,811 s on 16 vCPUs (AMD EPYC).", "a core hole of a slab in VASP, in PBEsol and then r²SCAN and then HSE06, 10 runs (258 atoms): 3,966 to 5,216 s each on 16 vCPUs (AMD EPYC, Intel Xeon)."]}